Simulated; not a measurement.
{"formula": "Zr2Ni2Sn", "space_group": "Cmmm", "property": "plasma frequency and Fermi velocity", "method": {"name": "r²SCAN", "program": "The DFT code and BoltzTraP2 26.3.1", "known_error": "In our tests on 28 metals, its plasma frequencies missed the measured ones by 13% in the median and were mostly too high, most of all in the magnets Fe and FeSn, at 1.7 and 2.6 times the measured."}, "notes": ["BoltzTraP2 interpolated the bands from 399 irreducible k-points. The sums over the Fermi surface are at 300 K, without spin–orbit coupling. The plasma frequency is Drude's, unscreened. All electrons are taken to have one mean free path λ, which isn't calculated. Correlations that make electrons heavier are left out."], "structure": {"cell": {"a": 4.019, "b": 13.147, "c": 3.32}, "sites": [["Zr", "4i", 0, 0.1418, 0], ["Ni", "4j", 0, 0.3034, 0.5], ["Sn", "2c", 0.5, 0, 0.5]], "relaxed_in": "r²SCAN", "starting_structure": "a calculated one from the Alexandria database"}, "values": {"plasma_frequency_eV": 4.21, "rms_fermi_velocity_1e5_m_per_s": 4.7, "resistivity_times_mean_free_path_1e-16_ohm_m2": 13.6, "lowest_plasma_frequency_eV": 2.61, "highest_plasma_frequency_eV": 5.65, "resistivity_times_mean_free_path_along_best_axis_1e-16_ohm_m2": 7.92, "resistivity_times_mean_free_path_along_worst_axis_1e-16_ohm_m2": 30.7}, "ground_state": {"method": "r²SCAN", "program": "dft", "energy_above_hull_meV_per_atom": 70, "magnetic_order": "none"}, "notes_on_the_results": {"notes": ["The plasma frequency is 5.65 eV along c, 3.81 along a and 2.61 along b, with a root mean square of 4.21. On their own k-mesh, these sums have 0.54 states per eV and atom at the Fermi level.", "The resistivity times λ is 7.92 × 10⁻¹⁶ Ω m² along c, 16.0 along a and 30.7 along b, with a harmonic mean of 13.6.", "The remaining notes are on the crystal's structure and ground state.", "Another structure of this formula, one from the Materials Project in space group P4_2/mnm, lies 33 meV per atom below the crystal."]}, "run_times": {"this_property": ["r²SCAN single point with band energies, 3 runs (5 atoms, 480 k-points): from 17 s (bands at 152 k-points) to 23 s (bands at 399 k-points) on 4 vCPUs (Intel Xeon), summing to 60 s.", "BoltzTraP2, band interpolation and Boltzmann transport, 2 runs (5 atoms, 5 bands): 5 s (152 irreducible k-points) and 5 s (399 irreducible k-points) on 4 vCPUs (AMD EPYC).", "Together these used 4.7 vCPU-minutes."]}}